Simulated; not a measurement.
{"formula": "CuMgF6", "space_group": "R-3", "property": "refractive index and optical absorption", "method": {"name": "r²SCAN by independent particles, moved to HSE06's gap, without excitons, local fields, phonons or spin–orbit coupling", "program": "dft", "known_error": "We have no test on magnets, and in our tests on 54 other crystals with direct gaps over 1.2 eV, it missed the refractive index measured below the gap by 3% on average."}, "notes": ["HSE06 can hold up moments and open a false gap in a compound of more than divalent copper that is really a metal.", "The onsets share the error of HSE06's gap. In our tests on 44 magnetic insulators of 3d metals, HSE06 missed the measured gap, mostly an edge of absorption, by 0.7 eV on average, and was usually too wide.", "The remaining notes are on the crystal's structure and ground state.", "r²SCAN can choose the wrong magnetic order, or give one to a crystal that really has none."], "caution": "Some of these results are doubtful; see the notes after them.", "values": {"refractive_index_at_long_wavelengths": 2.06, "electronic_permittivity": 4.24, "refractive_index_at_589_nm": 2.84, "refractive_index_at_589_nm_by_polarisation": {"across c": 2.69, "along c": 3.13}, "birefringence_at_long_wavelengths": 0.48, "birefringence_at_589_nm": 1.712, "abbe_number": null, "onset_of_direct_absorption_at_1_per_μm_eV": 1.95, "onset_above_band_gap_eV": 0.06, "onset_of_direct_absorption_at_10_per_μm_eV": 2.17, "direct_absorption_at_589_nm_per_μm": 0.21, "efficiency_of_an_ideal_solar_cell_0.5_μm_thick_by_direct_absorption_percent": 21.0}, "structure": {"cell": {"a": 4.874, "c": 13.169}, "sites": [["Cu", "3a", 0, 0, 0], ["Mg", "3b", 0, 0, 0.5], ["F", "18f", 0.0201, 0.3714, 0.7469]], "relaxed_in": "r²SCAN", "starting_structure": "a calculated one from the Alexandria database"}, "ground_state": {"method": "r²SCAN", "program": "dft", "energy_above_hull_meV_per_atom": 86, "magnetic_order": "antiferromagnetic"}, "notes_on_the_results": {"notes": ["Every transition is moved up by 1.46 eV, which makes the least direct gap 1.94 eV, as in HSE06. The band gap in HSE06 is 1.89 eV, and without phonons nothing is absorbed between the two.", "The transition across r²SCAN's least direct gap is forbidden or nearly so: its Kane energy 2|p|²/m is under 0.01 eV. No transition at that point up to 3.0 eV higher has a mean Kane energy of 1 eV.", "Some polarisation reaches 1 per μm at 1.94 eV, and each has done so by 2.02 eV. But they don't all reach it at once until 2.25 eV.", "Up to 9 eV, the mean ε₂, smoothed by 0.1 eV, has peaks of 4.4 at 2.3 eV, 6.1 at 3.7 eV, 3.9 at 5.5 eV and 5.8 at 6.0 eV.", "Light of 589 nm lies above the direct gap, so the index there is the real part of a complex one, which we haven't tested and which can change fast with the wavelength. The mean index rises by 0.0281 from 656 to 486 nm, for an Abbe number of 66.9, which doesn't count, since the crystal absorbs at or near those wavelengths.", "Sunlight (AM1.5G) offers 17.2 mA/cm² above the band gap of 1.89 eV, of which a film 500 nm thick on a mirror, with no reflection at its front, absorbs 14.4 by direct transitions. With only the radiative loss of a perfect absorber with that gap, a film's efficiency would be 21.0%. That is as uncertain as the absorption near the edge.", "The shift exceeds the gap that it corrects, so the strength of the absorption near the edge is uncertain. Where that absorption is strong, the index is uncertain too, even at long wavelengths. In a magnet one shift for all transitions is crude, and those within an ion's own shell, which colour many such crystals, are missing. Its magnetic order, with its orbitals, has less symmetry than the given structure, and so adds to any difference between polarisations. Domains, or warmth, would average that part out.", "The order of its spins splits polarisations that the given structure makes alike, so the spread of the onsets is unsure, and the birefringence may owe something to that order.", "The remaining notes are on the crystal's structure and ground state.", "A distortion to a lower symmetry strains the crystal by up to 3.0% and shifts atoms by up to 0.04 Å, which is averaged out in the structure that is given.", "Without a U, the gap in r²SCAN of a compound with moments on an open d shell can be several times too narrow."]}, "run_times": {"this_property": ["HSE06 single point with band energies (16 atoms, 48 k-points, bands at 6 k-points, spin-polarised): 36 s on 16 vCPUs (AMD EPYC).", "r²SCAN single point with independent-particle optics (16 atoms, 224 k-points, 114 bands, k·p interpolation between the k-points, spin-polarised): 45 s on 16 vCPUs (AMD EPYC).", "r²SCAN single point with independent-particle optics (16 atoms, 224 k-points, 1 k-point for the optics, 19 empty bands, spin-polarised): 28 s on 16 vCPUs (AMD EPYC).", "Together these used 29 vCPU-minutes."]}}